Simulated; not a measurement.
{"formula": "BaThWN4", "space_group": "P2_1/m", "property": "relaxed structure and formation energy", "method": {"name": "r²SCAN", "program": "our DFT code", "known_error": "On compounds other than oxides and halides in our tests, it missed measured formation enthalpies by 0.06 eV per atom and volumes by 1.6% on average. Its competing phases and elements may have used any of our builds. Put on one zero, their energies agreed within 0.13 meV per atom in nine of ten, but about one magnetic run in fifty ended in another state."}, "notes": ["A learned potential took the relaxation's first steps, and DFT finished it. No distortion of lower symmetry was looked for, except any that an order of spins or orbitals brings, so the crystal may be unstable against one.", "The values with spin–orbit coupling rest on a further run, with no atom moved. All the others leave it out. In our tests on ThN and ThTe, the coupling raised the formation energy by 0.01 eV per atom in our DFT code, but by 0.06 and 0.03 in VASP.", "The hull is built from a list of measured and predicted phases of these elements, in the same method. Most of those were relaxed by a learned potential and then loosely by DFT, which in a few left the potential's cell as it was.", "In our tests the cohesive energies of 22 transition metals missed by 0.4 eV per atom on average, and a compound carries its elements' errors in proportion.", "In our tests the cohesive energies of Th to Cm missed by up to 1 eV per atom.", "A label such as N1 counts that element's sites, in the structure's order.", "The formation energy is relative to bcc Ba, fcc Th, bcc W and N₂ molecules.", "Our list of phases has no other structure of this formula, so none was compared.", "Thorium has no stable isotope, so this crystal is radioactive.", "The gap in r²SCAN is typically 20 to 30% too narrow, by our tests."], "values": {"formation_energy_eV_per_atom": -1.268, "energy_above_hull_meV_per_atom": 41, "cohesive_energy_eV_per_atom": 6.28, "band_gap_eV": 2.71, "gap_is_direct": true, "least_direct_gap_eV": 2.71, "density_g_per_cm3": 7.56, "volume_Å3_per_atom": 19.11, "magnetic_order": "none", "formation_energy_with_spin_orbit_eV_per_atom": -1.262, "band_gap_with_spin_orbit_eV": 2.71, "least_direct_gap_with_spin_orbit_eV": 2.71, "dimensions_of_bonding": 3, "is_polar": false, "nearest_neighbours_Å": {"W–N": 1.82, "Th–N": 2.38, "Ba–N": 2.69}, "neighbours": {"Ba": "8 N at 2.69 to 3.38 Å", "Th": "6 N at 2.38 to 2.62 Å, 4 W (1 at 3.19, 1 at 3.24 and 2 at 3.49 Å), 2 Ba at 3.75 and 3.83 Å and 2 Th at 3.89 Å [distorted ThN₆ trigonal prism; 2 more N at 3.36 Å]", "W": "4 N (1 at 1.82, 1 at 1.87 and 2 at 1.88 Å) and 4 Th (1 at 3.19, 1 at 3.24 and 2 at 3.49 Å) [WN₄ tetrahedron, angles 101 to 118°]", "N1": "1 W at 1.87 Å, 1 Th at 2.47 Å and 3 Ba (1 at 2.84 and 2 at 3.18 Å)", "N2": "1 W at 1.82 Å, 1 Th at 2.49 Å and 1 Ba at 2.69 Å", "N3": "1 W at 1.88 Å, 2 Th at 2.38 and 2.62 Å and 2 Ba at 3.04 and 3.38 Å"}, "shortest_distances_of_other_pairs_Å": {"Ba–W": 3.61}, "lowest_mixture_of_other_formulas": [{"formula": "Th3WN6", "space_group": "Cmc2_1", "share_of_atoms": 0.476, "formation_energy_eV_per_atom": -1.673, "structure_is_from": "OQMD"}, {"formula": "Ba2W2N5", "space_group": "C2/m", "share_of_atoms": 0.321, "formation_energy_eV_per_atom": -0.921, "structure_is_from": "Alexandria"}, {"formula": "Ba3WN4", "space_group": "Pbca", "share_of_atoms": 0.191, "formation_energy_eV_per_atom": -1.139, "structure_is_from": "the Materials Project"}, {"formula": "N2", "space_group": "Pa-3", "share_of_atoms": 0.012, "formation_energy_eV_per_atom": -0.016, "structure_is_from": "the Materials Project"}], "energy_above_that_mixture_meV_per_atom": 41}, "structure": {"cell": {"a": 6.193, "b": 6.023, "c": 7.504, "beta": 107.16}, "sites": [["Ba", "2e", 0.2041, 0.25, 0.4229], ["Th", "2e", 0.2917, 0.25, 0.9494], ["W", "2e", 0.7534, 0.25, 0.8293], ["N", "2e", 0.9477, 0.25, 0.6802], ["N", "2e", 0.953, 0.25, 0.0631], ["N", "4f", 0.4464, 0.5103, 0.1926]], "relaxed_in": "r²SCAN", "before_relaxation": {"source": "a calculated one from the Alexandria database", "space_group": "P2_1/m", "cell": {"a": 6.233, "b": 6.064, "c": 7.565, "beta": 106.62}, "sites": [["Ba", "2e", 0.2044, 0.25, 0.4202], ["Th", "2e", 0.2936, 0.25, 0.9484], ["W", "2e", 0.7572, 0.25, 0.8315], ["N", "2e", 0.9526, 0.25, 0.6812], ["N", "2e", 0.9577, 0.25, 0.0638], ["N", "4f", 0.4439, 0.5103, 0.189]]}}, "notes_on_the_results": {"notes": ["Through its 8 N, Ba shares faces with 2 Th, edges with 4 Ba and 3 W, and corners with 2 Ba, 6 Th and 2 W. Through its 6 N, Th shares faces with 2 Ba, edges with 2 Th and 2 W, and corners with 6 Ba and 2 W. Through its 4 N, W shares edges with 3 Ba and 2 Th, and corners with 2 Ba and 2 Th.", "No moments survive from a start with parallel spins.", "The band gap is direct, at a point near k = (0.48, 0, −0.13). The valence bands are as high at the zone-boundary point k = (0.5, 0, 0), to within 0.01 eV. Here k is in the reciprocal axes of the conventional cell."]}, "run_times": {"relaxation_and_ground_state": ["The learned potential PET-MAD, first guess at the structure, which DFT may not use (14 atoms): 13 s on 4 vCPUs (AMD EPYC).", "Our DFT code, r²SCAN single point, 3 runs (14 atoms): from 12 s (24 k-points) to 33 s (150 k-points) on 4 vCPUs (Intel Xeon), summing to 68 s.", "Our DFT code, r²SCAN relaxation (14 atoms, 36 k-points, 8 steps): 8 s on 16 vCPUs (Intel Xeon).", "Our DFT code, r²SCAN single point with band energies, 2 runs (14 atoms, 36 k-points): 8 s (bands at 60 k-points) and 17 s (bands at 100 k-points) on 16 vCPUs (Intel Xeon).", "Our DFT code, r²SCAN single point with band energies (14 atoms, 36 k-points, bands at 35 k-points): 14 s on 4 vCPUs (Intel Xeon).", "Our DFT code, r²SCAN+SOC single point with band energies (14 atoms, 24 k-points, bands at 14 k-points): 13 s on 16 vCPUs (Intel Xeon).", "Together these used 19 vCPU-minutes."]}}